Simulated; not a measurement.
{"formula": "Ca3Pd5Zn6", "space_group": "Pmmn", "property": "plasma frequency and Fermi velocity", "method": {"name": "r²SCAN", "program": "The DFT code and BoltzTraP2 26.3.1", "known_error": "In our tests on 28 metals, its plasma frequencies missed the measured ones by 13% in the median and were mostly too high, most of all in the magnets Fe and FeSn, at 1.7 and 2.6 times the measured."}, "notes": ["BoltzTraP2 interpolated the bands from 3600 irreducible k-points. The sums over the Fermi surface are at 300 K, without spin–orbit coupling. The plasma frequency is Drude's, unscreened. All electrons are taken to have one mean free path λ, which isn't calculated. Correlations that make electrons heavier are left out."], "values": {"plasma_frequency_eV": 4.26, "rms_fermi_velocity_1e5_m_per_s": 5.7, "resistivity_times_mean_free_path_1e-16_ohm_m2": 16.7, "lowest_plasma_frequency_eV": 3.6, "highest_plasma_frequency_eV": 5.08, "resistivity_times_mean_free_path_along_best_axis_1e-16_ohm_m2": 12.0, "resistivity_times_mean_free_path_along_worst_axis_1e-16_ohm_m2": 24.3}, "structure": {"origin_choice": 2, "cell": {"a": 4.25, "b": 12.66, "c": 9.374}, "sites": [["Ca", "2a", 0.25, 0.25, 0.2402], ["Ca", "4e", 0.25, 0.5591, 0.2518], ["Pd", "2a", 0.25, 0.25, 0.707], ["Pd", "4e", 0.25, 0.1347, 0.9612], ["Pd", "4e", 0.25, 0.5858, 0.6322], ["Zn", "2b", 0.25, 0.75, 0.0573], ["Zn", "2b", 0.25, 0.75, 0.4707], ["Zn", "4e", 0.25, 0.1031, 0.5169], ["Zn", "4e", 0.25, 0.5684, 0.9105]], "relaxed_in": "r²SCAN", "starting_structure": "a calculated one from the Alexandria database"}, "ground_state": {"method": "r²SCAN", "program": "dft", "energy_above_hull_meV_per_atom": 37, "magnetic_order": "none"}, "notes_on_the_results": {"notes": ["The plasma frequency is 5.08 eV along a, 3.98 along b and 3.60 along c, with a root mean square of 4.26. On their own k-mesh, these sums have 0.39 states per eV and atom at the Fermi level.", "The resistivity times λ is 12.0 × 10⁻¹⁶ Ω m² along a, 18.2 along b and 24.3 along c, with a harmonic mean of 16.7."]}, "run_times": {"this_property": ["r²SCAN single point with band energies, 18 runs (28 atoms, 120 k-points): from 40 s (bands at 36 k-points) to 3.5 min (bands at 320 k-points) on 16 vCPUs, summing to 38 min.", "BoltzTraP2, band interpolation and Boltzmann transport, 5 runs (28 atoms, 14 bands): from 4 s (36 irreducible k-points) to 19 s (1,328 irreducible k-points) on 4 vCPUs (AMD EPYC), summing to 43 s.", "BoltzTraP2, band interpolation and Boltzmann transport (28 atoms, 14 bands, 3,600 irreducible k-points): 53 s on 32 vCPUs (AMD EPYC).", "Together these used 11 vCPU-hours."]}}